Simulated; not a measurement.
{"material": "amorphous Y₀.₇Nb₀.₃O₁.₈ on 4H-SiC", "family": "amorphous insulators on GaN and silicon carbide", "design": {"channel": "4H-SiC", "host": "Y", "guest": "Nb", "share": 0.3, "nitrogen": 0}, "what": "one periodic stack of amorphous Y₀.₇Nb₀.₃O₁.₈ and 4H-SiC(0001), with two interfaces", "formula": "Nb10Y24C120H24O73Si120", "method": "Quenched from the melt with the learned potential PET-MAD, and partly relaxed in r²SCAN with the channel's inner planes held. The barriers use this stack's line-up, HSE06 edges for the channel, and dielectric-dependent PBE0 edges for the vibrating glass. The channel is two mirrored halves, whose backs are capped with hydrogen and face each other across a gap.", "check_against_measurements": {"summary": "Barriers for holes were compared with 18 photoemission values from three groups, mostly of simple oxides on GaN. A change of insulator within one group's values was 0.63 eV off, against 1.03 eV for predicting no change, but among the metal oxides alone it was hardly better than predicting no change. Barriers for electrons failed the same check (1.6 eV off, no better than no change), and oxynitrides, the interface's own dipole and the other properties are unchecked.", "properties": {"barrier for holes": {"bar": "missed, with an error in a change of 0.63 eV, where 0.5 was allowed and predicting no change gives 1.03", "least_change_taken_as_resolved": "0.65 eV"}}, "failed": {"barrier for electrons": "an error in a change of 1.63 eV, against a bar of 0.50 and 1.60 for predicting no change"}}, "known_limit": "Against 12 measured cases on GaN and SiC, ten of this method's conduction edges were within about 0.8 eV, as often high as low. MgO's was about 3 eV too low, and that of an oxide of Al and Ti 1.5 eV too high. So a change in the barrier for electrons between insulators was no better than predicting none.", "caveats": ["By our own rule, a cell is partly crystallised if its cations' strongest Bragg peak is over half a perfect crystal's. Glassy ones have 0.15 to 0.4 of it, and some lie between.", "The hybrid's gaps of these glasses can miss those of real films by about 2 eV either way. Silica's is 9.9 eV against a measured 8.9 (Afanas'ev and Stesmans, 2000), and MgO's barriers on GaN are 2.3 eV for holes and 0.1 for electrons, against a measured 1.2 and 2.8 (Supardan and colleagues, 2019)."], "quench_ps": 13.8, "partly_crystallised": false, "strongest_bragg_peak_of_the_cations": 0.357, "barriers_ev": {"electrons": -0.299, "holes": 2.576}, "r2scan_gap_at_one_k_point_ev": 1.693, "largest_force_left_ev_angstrom": 0.185, "structure_from_learned_potential": {"lattice_angstrom": [[9.228, 5.328, 0.0], [-9.228, 5.328, 0.0], [0.0, 0.0, 45.183]], "sites_fractional": [["Si", 0.001, 0.5033, 0.6075], ["Si", 0.1728, 0.8441, 0.6067], ["Si", 0.0002, 0.0037, 0.6065], ["Si", 0.163, 0.3308, 0.6078], ["Si", 0.3365, 0.6739, 0.6081], ["Si", 0.3328, 0.1726, 0.6066], ["Si", 0.4961, 0.5, 0.6086], ["Si", 0.6704, 0.8318, 0.6067], ["Si", 0.5004, 0.0076, 0.6065], ["Si", 0.6663, 0.3371, 0.6079], ["Si", 0.8354, 0.6675, 0.6059], ["Si", 0.8335, 0.1682, 0.6057], ["C", 0.1682, 0.6715, 0.5939], ["C", 0.336, 0.0065, 0.5919], ["C", 0.1651, 0.1688, 0.5923], ["C", 0.3303, 0.5016, 0.5944], ["C", 0.5037, 0.8383, 0.5937], ["C", 0.501, 0.3376, 0.5932], ["C", 0.6657, 0.6648, 0.5929], ["C", 0.833, 0.0009, 0.5925], ["C", 0.6679, 0.171, 0.5929], ["C", 0.8347, 0.5009, 0.5928], ["C", 0.0017, 0.8372, 0.593], ["C", 0.0005, 0.3363, 0.5931], ["Si", 0.1668, 0.6673, 0.5514], ["Si", 0.3338, 0.0012, 0.5507], ["Si", 0.1663, 0.1671, 0.5508], ["Si", 0.3326, 0.5, 0.5517], ["Si", 0.5006, 0.8341, 0.5513], ["Si", 0.5005, 0.3344, 0.5514], ["Si", 0.666, 0.6657, 0.5511], ["Si", 0.8331, 0.9999, 0.5507], ["Si", 0.6666, 0.1676, 0.551], ["Si", 0.8334, 0.4997, 0.551], ["Si", 0.0004, 0.8342, 0.551], ["Si", 0.0003, 0.3342, 0.551], ["C", 0.1667, 0.5, 0.537], ["C", 0.3333, 0.8333, 0.537], ["C", 0.1667, 1.0, 0.537], ["C", 0.3333, 0.3333, 0.537], ["C", 0.5, 0.6667, 0.537], ["C", 0.5, 0.1667, 0.537], ["C", 0.6667, 0.5, 0.537], ["C", 0.8333, 0.8333, 0.537], ["C", 0.6667, 1.0, 0.537], ["C", 0.8333, 0.3333, 0.537], ["C", 0.0, 0.6667, 0.537], ["C", 0.0, 0.1667, 0.537], ["Si", 0.1667, 0.5, 0.4951], ["Si", 0.3333, 0.8333, 0.4951], ["Si", 0.1667, 1.0, 0.4951], ["Si", 0.3333, 0.3333, 0.4951], ["Si", 0.5, 0.6667, 0.4951], ["Si", 0.5, 0.1667, 0.4951], ["Si", 0.6667, 0.5, 0.4951], ["Si", 0.8333, 0.8333, 0.4951], ["Si", 0.6667, 1.0, 0.4951], ["Si", 0.8333, 0.3333, 0.4951], ["Si", 0.0, 0.6667, 0.4951], ["Si", 0.0, 0.1667, 0.4951], ["C", 0.1667, 0.6667, 0.4811], ["C", 0.3333, 0.0, 0.4811], ["C", 0.1667, 0.1667, 0.4811], ["C", 0.3333, 0.5, 0.4811], ["C", 0.5, 0.8333, 0.4811], ["C", 0.5, 0.3333, 0.4811], ["C", 0.6667, 0.6667, 0.4811], ["C", 0.8333, 0.0, 0.4811], ["C", 0.6667, 0.1667, 0.4811], ["C", 0.8333, 0.5, 0.4811], ["C", 0.0, 0.8333, 0.4811], ["C", 0.0, 0.3333, 0.4811], ["Si", 0.1667, 0.6667, 0.4393], ["Si", 0.3333, 0.0, 0.4393], ["Si", 0.1667, 0.1667, 0.4393], ["Si", 0.3333, 0.5, 0.4393], ["Si", 0.5, 0.8333, 0.4393], ["Si", 0.5, 0.3333, 0.4393], ["Si", 0.6667, 0.6667, 0.4393], ["Si", 0.8333, 0.0, 0.4393], ["Si", 0.6667, 0.1667, 0.4393], ["Si", 0.8333, 0.5, 0.4393], ["Si", 0.0, 0.8333, 0.4393], ["Si", 0.0, 0.3333, 0.4393], ["C", 1.0, 0.5, 0.4255], ["C", 0.1667, 0.8333, 0.4255], ["C", 0.0, 0.0, 0.4255], ["C", 0.1667, 0.3333, 0.4255], ["C", 0.3333, 0.6667, 0.4255], ["C", 0.3333, 0.1667, 0.4255], ["C", 0.5, 0.5, 0.4255], ["C", 0.6667, 0.8333, 0.4255], ["C", 0.5, 1.0, 0.4255], ["C", 0.6667, 0.3333, 0.4255], ["C", 0.8333, 0.6667, 0.4255], ["C", 0.8333, 0.1667, 0.4255], ["Si", 1.0, 0.5, 0.3836], ["Si", 0.1667, 0.8333, 0.3836], ["Si", 0.0, 0.0, 0.3836], ["Si", 0.1667, 0.3333, 0.3836], ["Si", 0.3333, 0.6667, 0.3836], ["Si", 0.3333, 0.1667, 0.3836], ["Si", 0.5, 0.5, 0.3836], ["Si", 0.6667, 0.8333, 0.3836], ["Si", 0.5, 1.0, 0.3836], ["Si", 0.6667, 0.3333, 0.3836], ["Si", 0.8333, 0.6667, 0.3836], ["Si", 0.8333, 0.1667, 0.3836], ["C", 0.1667, 0.6667, 0.3697], ["C", 0.3333, 0.0, 0.3697], ["C", 0.1667, 0.1667, 0.3697], ["C", 0.3333, 0.5, 0.3697], ["C", 0.5, 0.8333, 0.3697], ["C", 0.5, 0.3333, 0.3697], ["C", 0.6667, 0.6667, 0.3697], ["C", 0.8333, 0.0, 0.3697], ["C", 0.6667, 0.1667, 0.3697], ["C", 0.8333, 0.5, 0.3697], ["C", 0.0, 0.8333, 0.3697], ["C", 0.0, 0.3333, 0.3697], ["H", 0.1667, 0.6667, 0.346], ["H", 0.3333, 0.0, 0.346], ["H", 0.1667, 0.1667, 0.346], ["H", 0.3333, 0.5, 0.346], ["H", 0.5, 0.8333, 0.346], ["H", 0.5, 0.3333, 0.346], ["H", 0.6667, 0.6667, 0.346], ["H", 0.8333, 0.0, 0.346], ["H", 0.6667, 0.1667, 0.346], ["H", 0.8333, 0.5, 0.346], ["H", 0.0, 0.8333, 0.346], ["H", 0.0, 0.3333, 0.346], ["Si", 0.0022, 0.5047, 0.0003], ["Si", 0.1687, 0.835, 0.9994], ["Si", 0.0033, 0.0035, 0.998], ["Si", 0.1661, 0.3396, 0.0008], ["Si", 0.334, 0.6716, 0.9978], ["Si", 0.3325, 0.1699, 0.9997], ["Si", 0.4977, 0.5006, 0.001], ["Si", 0.6703, 0.8351, 0.998], ["Si", 0.5053, 0.0045, 0.9999], ["Si", 0.6684, 0.3391, 0.0019], ["Si", 0.8287, 0.6635, 0.9988], ["Si", 0.8388, 0.169, 0.0002], ["C", 0.1692, 0.67, 0.0139], ["C", 0.3354, 0.0033, 0.013], ["C", 0.167, 0.1697, 0.0136], ["C", 0.3349, 0.506, 0.0137], ["C", 0.5029, 0.8358, 0.0126], ["C", 0.4988, 0.3345, 0.0144], ["C", 0.666, 0.6672, 0.0134], ["C", 0.8356, 0.0, 0.0133], ["C", 0.6698, 0.1709, 0.0139], ["C", 0.8354, 0.5038, 0.0143], ["C", 0.9987, 0.8327, 0.0121], ["C", 0.0003, 0.3378, 0.0146], ["Si", 0.1675, 0.6673, 0.0555], ["Si", 0.3335, 0.0004, 0.0553], ["Si", 0.1663, 0.1667, 0.0554], ["Si", 0.3338, 0.5017, 0.0555], ["Si", 0.5005, 0.8334, 0.055], ["Si", 0.4993, 0.3332, 0.0561], ["Si", 0.6667, 0.6672, 0.0554], ["Si", 0.8338, 0.9997, 0.0551], ["Si", 0.6672, 0.1672, 0.0557], ["Si", 0.8341, 0.5011, 0.0559], ["Si", 0.9993, 0.8329, 0.0548], ["Si", 0.9999, 0.3341, 0.0559], ["C", 0.1667, 0.5, 0.0695], ["C", 0.3333, 0.8333, 0.0695], ["C", 0.1667, 1.0, 0.0695], ["C", 0.3333, 0.3333, 0.0695], ["C", 0.5, 0.6667, 0.0695], ["C", 0.5, 0.1667, 0.0695], ["C", 0.6667, 0.5, 0.0695], ["C", 0.8333, 0.8333, 0.0695], ["C", 0.6667, 1.0, 0.0695], ["C", 0.8333, 0.3333, 0.0695], ["C", 0.0, 0.6667, 0.0695], ["C", 0.0, 0.1667, 0.0695], ["Si", 0.1667, 0.5, 0.1115], ["Si", 0.3333, 0.8333, 0.1115], ["Si", 0.1667, 1.0, 0.1115], ["Si", 0.3333, 0.3333, 0.1115], ["Si", 0.5, 0.6667, 0.1115], ["Si", 0.5, 0.1667, 0.1115], ["Si", 0.6667, 0.5, 0.1115], ["Si", 0.8333, 0.8333, 0.1115], ["Si", 0.6667, 1.0, 0.1115], ["Si", 0.8333, 0.3333, 0.1115], ["Si", 0.0, 0.6667, 0.1115], ["Si", 0.0, 0.1667, 0.1115], ["C", 0.1667, 0.6667, 0.1254], ["C", 0.3333, 0.0, 0.1254], ["C", 0.1667, 0.1667, 0.1254], ["C", 0.3333, 0.5, 0.1254], ["C", 0.5, 0.8333, 0.1254], ["C", 0.5, 0.3333, 0.1254], ["C", 0.6667, 0.6667, 0.1254], ["C", 0.8333, 0.0, 0.1254], ["C", 0.6667, 0.1667, 0.1254], ["C", 0.8333, 0.5, 0.1254], ["C", 0.0, 0.8333, 0.1254], ["C", 0.0, 0.3333, 0.1254], ["Si", 0.1667, 0.6667, 0.1672], ["Si", 0.3333, 0.0, 0.1672], ["Si", 0.1667, 0.1667, 0.1672], ["Si", 0.3333, 0.5, 0.1672], ["Si", 0.5, 0.8333, 0.1672], ["Si", 0.5, 0.3333, 0.1672], ["Si", 0.6667, 0.6667, 0.1672], ["Si", 0.8333, 0.0, 0.1672], ["Si", 0.6667, 0.1667, 0.1672], ["Si", 0.8333, 0.5, 0.1672], ["Si", 0.0, 0.8333, 0.1672], ["Si", 0.0, 0.3333, 0.1672], ["C", 1.0, 0.5, 0.181], ["C", 0.1667, 0.8333, 0.181], ["C", 0.0, 0.0, 0.181], ["C", 0.1667, 0.3333, 0.181], ["C", 0.3333, 0.6667, 0.181], ["C", 0.3333, 0.1667, 0.181], ["C", 0.5, 0.5, 0.181], ["C", 0.6667, 0.8333, 0.181], ["C", 0.5, 1.0, 0.181], ["C", 0.6667, 0.3333, 0.181], ["C", 0.8333, 0.6667, 0.181], ["C", 0.8333, 0.1667, 0.181], ["Si", 1.0, 0.5, 0.2229], ["Si", 0.1667, 0.8333, 0.2229], ["Si", 0.0, 0.0, 0.2229], ["Si", 0.1667, 0.3333, 0.2229], ["Si", 0.3333, 0.6667, 0.2229], ["Si", 0.3333, 0.1667, 0.2229], ["Si", 0.5, 0.5, 0.2229], ["Si", 0.6667, 0.8333, 0.2229], ["Si", 0.5, 1.0, 0.2229], ["Si", 0.6667, 0.3333, 0.2229], ["Si", 0.8333, 0.6667, 0.2229], ["Si", 0.8333, 0.1667, 0.2229], ["C", 0.1667, 0.6667, 0.2369], ["C", 0.3333, 0.0, 0.2369], ["C", 0.1667, 0.1667, 0.2369], ["C", 0.3333, 0.5, 0.2369], ["C", 0.5, 0.8333, 0.2369], ["C", 0.5, 0.3333, 0.2369], ["C", 0.6667, 0.6667, 0.2369], ["C", 0.8333, 0.0, 0.2369], ["C", 0.6667, 0.1667, 0.2369], ["C", 0.8333, 0.5, 0.2369], ["C", 0.0, 0.8333, 0.2369], ["C", 0.0, 0.3333, 0.2369], ["H", 0.1667, 0.6667, 0.2605], ["H", 0.3333, 0.0, 0.2605], ["H", 0.1667, 0.1667, 0.2605], ["H", 0.3333, 0.5, 0.2605], ["H", 0.5, 0.8333, 0.2605], ["H", 0.5, 0.3333, 0.2605], ["H", 0.6667, 0.6667, 0.2605], ["H", 0.8333, 0.0, 0.2605], ["H", 0.6667, 0.1667, 0.2605], ["H", 0.8333, 0.5, 0.2605], ["H", 0.0, 0.8333, 0.2605], ["H", 0.0, 0.3333, 0.2605], ["O", 0.0121, 0.0022, 0.9619], ["O", 0.2874, 0.4794, 0.7322], ["Y", 0.5487, 0.1856, 0.8733], ["O", 0.1304, 0.938, 0.8232], ["O", 0.0506, 0.6874, 0.7495], ["O", 0.6966, 0.7641, 0.8485], ["Y", 0.4102, 0.3321, 0.8133], ["O", 0.7523, 0.9221, 0.9031], ["Y", 0.5237, 0.8397, 0.9286], ["O", 0.186, 0.8647, 0.6426], ["O", 0.6685, 0.4676, 0.7934], ["O", 0.4732, 0.7028, 0.8881], ["O", 0.1017, 0.4232, 0.8473], ["Y", 0.3597, 0.0692, 0.6757], ["O", 0.9831, 0.9273, 0.8791], ["O", 0.0326, 0.3219, 0.694], ["O", 0.3477, 0.6897, 0.6445], ["O", 0.5791, 0.3083, 0.9155], ["O", 0.6044, 0.4178, 0.8548], ["O", 0.1606, 0.2247, 0.8089], ["O", 0.3291, 0.6833, 0.9613], ["O", 0.4881, 0.6894, 0.6983], ["O", 0.6719, 0.3584, 0.9656], ["Y", 0.2447, 0.2423, 0.7338], ["Nb", 0.0536, 0.0195, 0.7992], ["O", 0.3147, 0.8774, 0.7767], ["O", 0.1363, 0.045, 0.7613], ["O", 0.566, 0.0504, 0.9073], ["O", 0.446, 0.4471, 0.9075], ["O", 0.1563, 0.6176, 0.701], ["Y", 0.3552, 0.0206, 0.9331], ["O", 0.5864, 0.1418, 0.7679], ["O", 0.5737, 0.9312, 0.8119], ["Nb", 0.8366, 0.9558, 0.8663], ["O", 0.8623, 0.7035, 0.6991], ["O", 0.5186, 0.0148, 0.9634], ["O", 0.9007, 0.8232, 0.7812], ["O", 0.8388, 0.1683, 0.6423], ["O", 0.993, 0.0169, 0.643], ["Nb", 0.4739, 0.017, 0.7981], ["Y", 0.2564, 0.5109, 0.6761], ["O", 0.0751, 0.23, 0.9027], ["O", 0.7854, 0.3317, 0.721], ["O", 0.1787, 0.8363, 0.963], ["Y", 0.7226, 0.0887, 0.7366], ["O", 0.9302, 0.6361, 0.8353], ["Y", 0.2849, 0.5972, 0.8216], ["Y", 0.825, 0.324, 0.6718], ["Y", 0.1546, 0.8492, 0.8696], ["O", 0.404, 0.3062, 0.7681], ["Y", 0.0275, 0.451, 0.7401], ["O", 0.6725, 0.3378, 0.6441], ["O", 0.1684, 0.3554, 0.9656], ["O", 0.9996, 0.5044, 0.6446], ["Nb", 0.9833, 0.1382, 0.6734], ["O", 0.0609, 0.0793, 0.7033], ["O", 0.8011, 0.6448, 0.9618], ["O", 0.1462, 0.3159, 0.6447], ["O", 0.3271, 0.1799, 0.6419], ["Nb", 0.1349, 0.6614, 0.9334], ["O", 0.0085, 0.5252, 0.964], ["O", 0.8854, 0.1506, 0.8591], ["O", 0.4933, 0.4848, 0.9639], ["O", 0.8461, 0.1714, 0.9648], ["O", 0.9216, 0.2275, 0.7622], ["Y", 0.2494, 0.2885, 0.933], ["O", 0.8416, 0.6653, 0.642], ["Y", 0.5949, 0.3439, 0.7437], ["O", 0.0994, 0.5141, 0.7899], ["O", 0.6793, 0.8213, 0.6432], ["Y", 0.7265, 0.2221, 0.9362], ["Nb", 0.6236, 0.4797, 0.9355], ["O", 0.8784, 0.0099, 0.815], ["Y", 0.6884, 0.8047, 0.7977], ["O", 0.3, 0.8097, 0.9126], ["Nb", 0.7589, 0.4668, 0.8282], ["Y", 0.9834, 0.849, 0.733], ["Y", 0.6708, 0.643, 0.6724], ["Nb", 0.4907, 0.6304, 0.7406], ["O", 0.6748, 0.8283, 0.9617], ["O", 0.1262, 0.5131, 0.9083], ["O", 0.2458, 0.7653, 0.835], ["Y", 0.2833, 0.8121, 0.7285], ["O", 0.4882, 0.9798, 0.7074], ["O", 0.0246, 0.7266, 0.9125], ["O", 0.4528, 0.1412, 0.8251], ["O", 0.7898, 0.0509, 0.6924], ["O", 0.4977, 0.0174, 0.6429], ["Nb", 0.0133, 0.3421, 0.8841], ["Y", 0.085, 0.7261, 0.797], ["O", 0.6311, 0.8402, 0.7501], ["O", 0.3308, 0.1737, 0.9629], ["Y", 0.9599, 0.2674, 0.811], ["O", 0.709, 0.6297, 0.9061], ["O", 0.3195, 0.0641, 0.8871], ["Y", 0.8827, 0.8388, 0.9301], ["O", 0.4887, 0.5037, 0.6448], ["O", 0.7808, 0.3074, 0.8272], ["O", 0.4598, 0.6189, 0.784], ["O", 0.8352, 0.3242, 0.8945], ["Nb", 0.5393, 0.5886, 0.876], ["O", 0.416, 0.5059, 0.8428], ["Y", 0.0345, 0.706, 0.6719], ["O", 0.178, 0.8985, 0.704], ["O", 0.4208, 0.2439, 0.7103], ["O", 0.606, 0.5569, 0.7314], ["Y", 0.5591, 0.8933, 0.6706]]}, "structure_after_r2scan": {"lattice_angstrom": [[9.228, 5.328, 0.0], [-9.228, 5.328, 0.0], [0.0, 0.0, 45.183]], "sites_fractional": [["Si", 0.9961, 0.4965, 0.6073], ["Si", 0.1693, 0.8397, 0.6066], ["Si", 0.9993, 0.001, 0.6056], ["Si", 0.1612, 0.3281, 0.6068], ["Si", 0.3325, 0.6674, 0.6083], ["Si", 0.3323, 0.1703, 0.6058], ["Si", 0.4922, 0.4952, 0.6072], ["Si", 0.6688, 0.8283, 0.6068], ["Si", 0.4978, 0.0042, 0.6083], ["Si", 0.6649, 0.3372, 0.6078], ["Si", 0.8377, 0.6676, 0.6049], ["Si", 0.8311, 0.1639, 0.6065], ["C", 0.1652, 0.6672, 0.5944], ["C", 0.3344, 0.0028, 0.5925], ["C", 0.1646, 0.1664, 0.5919], ["C", 0.3281, 0.499, 0.5936], ["C", 0.5009, 0.8349, 0.5947], ["C", 0.4995, 0.3347, 0.5925], ["C", 0.665, 0.6621, 0.5929], ["C", 0.831, 0.998, 0.5927], ["C", 0.6655, 0.1683, 0.5941], ["C", 0.8332, 0.4991, 0.5923], ["C", 0.0019, 0.8363, 0.5922], ["C", 0.9971, 0.3314, 0.5929], ["Si", 0.1663, 0.6665, 0.5516], ["Si", 0.3338, 0.0005, 0.5509], ["Si", 0.1662, 0.1667, 0.5506], ["Si", 0.3321, 0.4996, 0.5513], ["Si", 0.5002, 0.8338, 0.5517], ["Si", 0.5004, 0.3339, 0.551], ["Si", 0.666, 0.6653, 0.551], ["Si", 0.8327, 0.9996, 0.5508], ["Si", 0.6662, 0.1669, 0.5515], ["Si", 0.833, 0.4993, 0.5508], ["Si", 0.0008, 0.8342, 0.5506], ["Si", 0.9994, 0.3331, 0.551], ["C", 0.1667, 0.5, 0.537], ["C", 0.3333, 0.8333, 0.537], ["C", 0.1667, 1.0, 0.537], ["C", 0.3333, 0.3333, 0.537], ["C", 0.5, 0.6667, 0.537], ["C", 0.5, 0.1667, 0.537], ["C", 0.6667, 0.5, 0.537], ["C", 0.8333, 0.8333, 0.537], ["C", 0.6667, 1.0, 0.537], ["C", 0.8333, 0.3333, 0.537], ["C", 0.0, 0.6667, 0.537], ["C", 0.0, 0.1667, 0.537], ["Si", 0.1667, 0.5, 0.4951], ["Si", 0.3333, 0.8333, 0.4951], ["Si", 0.1667, 1.0, 0.4951], ["Si", 0.3333, 0.3333, 0.4951], ["Si", 0.5, 0.6667, 0.4951], ["Si", 0.5, 0.1667, 0.4951], ["Si", 0.6667, 0.5, 0.4951], ["Si", 0.8333, 0.8333, 0.4951], ["Si", 0.6667, 1.0, 0.4951], ["Si", 0.8333, 0.3333, 0.4951], ["Si", 0.0, 0.6667, 0.4951], ["Si", 0.0, 0.1667, 0.4951], ["C", 0.1667, 0.6667, 0.4811], ["C", 0.3333, 0.0, 0.4811], ["C", 0.1667, 0.1667, 0.4811], ["C", 0.3333, 0.5, 0.4811], ["C", 0.5, 0.8333, 0.4811], ["C", 0.5, 0.3333, 0.4811], ["C", 0.6667, 0.6667, 0.4811], ["C", 0.8333, 0.0, 0.4811], ["C", 0.6667, 0.1667, 0.4811], ["C", 0.8333, 0.5, 0.4811], ["C", 0.0, 0.8333, 0.4811], ["C", 0.0, 0.3333, 0.4811], ["Si", 0.1667, 0.6667, 0.4393], ["Si", 0.3333, 0.0, 0.4393], ["Si", 0.1667, 0.1667, 0.4393], ["Si", 0.3333, 0.5, 0.4393], ["Si", 0.5, 0.8333, 0.4393], ["Si", 0.5, 0.3333, 0.4393], ["Si", 0.6667, 0.6667, 0.4393], ["Si", 0.8333, 0.0, 0.4393], ["Si", 0.6667, 0.1667, 0.4393], ["Si", 0.8333, 0.5, 0.4393], ["Si", 0.0, 0.8333, 0.4393], ["Si", 0.0, 0.3333, 0.4393], ["C", 1.0, 0.5, 0.4255], ["C", 0.1667, 0.8333, 0.4255], ["C", 0.0, 0.0, 0.4255], ["C", 0.1667, 0.3333, 0.4255], ["C", 0.3333, 0.6667, 0.4255], ["C", 0.3333, 0.1667, 0.4255], ["C", 0.5, 0.5, 0.4255], ["C", 0.6667, 0.8333, 0.4255], ["C", 0.5, 1.0, 0.4255], ["C", 0.6667, 0.3333, 0.4255], ["C", 0.8333, 0.6667, 0.4255], ["C", 0.8333, 0.1667, 0.4255], ["Si", 1.0, 0.5, 0.3836], ["Si", 0.1667, 0.8333, 0.3836], ["Si", 0.0, 0.0, 0.3836], ["Si", 0.1667, 0.3333, 0.3836], ["Si", 0.3333, 0.6667, 0.3836], ["Si", 0.3333, 0.1667, 0.3836], ["Si", 0.5, 0.5, 0.3836], ["Si", 0.6667, 0.8333, 0.3836], ["Si", 0.5, 1.0, 0.3836], ["Si", 0.6667, 0.3333, 0.3836], ["Si", 0.8333, 0.6667, 0.3836], ["Si", 0.8333, 0.1667, 0.3836], ["C", 0.1667, 0.6667, 0.3697], ["C", 0.3333, 0.0, 0.3697], ["C", 0.1667, 0.1667, 0.3697], ["C", 0.3333, 0.5, 0.3697], ["C", 0.5, 0.8333, 0.3697], ["C", 0.5, 0.3333, 0.3697], ["C", 0.6667, 0.6667, 0.3697], ["C", 0.8333, 0.0, 0.3697], ["C", 0.6667, 0.1667, 0.3697], ["C", 0.8333, 0.5, 0.3697], ["C", 0.0, 0.8333, 0.3697], ["C", 0.0, 0.3333, 0.3697], ["H", 0.1667, 0.6667, 0.346], ["H", 0.3333, 0.0, 0.346], ["H", 0.1667, 0.1667, 0.346], ["H", 0.3333, 0.5, 0.346], ["H", 0.5, 0.8333, 0.346], ["H", 0.5, 0.3333, 0.346], ["H", 0.6667, 0.6667, 0.346], ["H", 0.8333, 0.0, 0.346], ["H", 0.6667, 0.1667, 0.346], ["H", 0.8333, 0.5, 0.346], ["H", 0.0, 0.8333, 0.346], ["H", 0.0, 0.3333, 0.346], ["Si", 0.0011, 0.5018, 0.0009], ["Si", 0.1679, 0.8318, 0.9991], ["Si", 0.0028, 0.0008, 0.9973], ["Si", 0.1671, 0.3382, 0.0007], ["Si", 0.3317, 0.6677, 0.9979], ["Si", 0.3339, 0.1663, 0.9997], ["Si", 0.498, 0.4983, 0.0016], ["Si", 0.6687, 0.8315, 0.998], ["Si", 0.5041, 0.0008, 0.9999], ["Si", 0.6688, 0.3358, 0.0021], ["Si", 0.8271, 0.6599, 0.999], ["Si", 0.8399, 0.1671, 0.0004], ["C", 0.1682, 0.6677, 0.0139], ["C", 0.3347, 0.9998, 0.013], ["C", 0.1671, 0.1674, 0.0129], ["C", 0.3346, 0.5035, 0.0138], ["C", 0.5016, 0.8325, 0.0124], ["C", 0.4994, 0.332, 0.0144], ["C", 0.6655, 0.6655, 0.0137], ["C", 0.8355, 0.9974, 0.0129], ["C", 0.6697, 0.1677, 0.0137], ["C", 0.8345, 0.5007, 0.0146], ["C", 0.9987, 0.8311, 0.0115], ["C", 0.001, 0.3357, 0.0147], ["Si", 0.1673, 0.667, 0.0556], ["Si", 0.3333, 0.9997, 0.0553], ["Si", 0.1662, 0.1662, 0.0552], ["Si", 0.3336, 0.5013, 0.0556], ["Si", 0.5002, 0.8327, 0.0549], ["Si", 0.4994, 0.3327, 0.0561], ["Si", 0.6665, 0.6669, 0.0555], ["Si", 0.8338, 0.999, 0.055], ["Si", 0.6672, 0.1667, 0.0557], ["Si", 0.8338, 0.5005, 0.0561], ["Si", 0.9993, 0.8327, 0.0547], ["Si", 0.0001, 0.3338, 0.056], ["C", 0.1667, 0.5, 0.0695], ["C", 0.3333, 0.8333, 0.0695], ["C", 0.1667, 1.0, 0.0695], ["C", 0.3333, 0.3333, 0.0695], ["C", 0.5, 0.6667, 0.0695], ["C", 0.5, 0.1667, 0.0695], ["C", 0.6667, 0.5, 0.0695], ["C", 0.8333, 0.8333, 0.0695], ["C", 0.6667, 1.0, 0.0695], ["C", 0.8333, 0.3333, 0.0695], ["C", 0.0, 0.6667, 0.0695], ["C", 0.0, 0.1667, 0.0695], ["Si", 0.1667, 0.5, 0.1115], ["Si", 0.3333, 0.8333, 0.1115], ["Si", 0.1667, 1.0, 0.1115], ["Si", 0.3333, 0.3333, 0.1115], ["Si", 0.5, 0.6667, 0.1115], ["Si", 0.5, 0.1667, 0.1115], ["Si", 0.6667, 0.5, 0.1115], ["Si", 0.8333, 0.8333, 0.1115], ["Si", 0.6667, 1.0, 0.1115], ["Si", 0.8333, 0.3333, 0.1115], ["Si", 0.0, 0.6667, 0.1115], ["Si", 0.0, 0.1667, 0.1115], ["C", 0.1667, 0.6667, 0.1254], ["C", 0.3333, 0.0, 0.1254], ["C", 0.1667, 0.1667, 0.1254], ["C", 0.3333, 0.5, 0.1254], ["C", 0.5, 0.8333, 0.1254], ["C", 0.5, 0.3333, 0.1254], ["C", 0.6667, 0.6667, 0.1254], ["C", 0.8333, 0.0, 0.1254], ["C", 0.6667, 0.1667, 0.1254], ["C", 0.8333, 0.5, 0.1254], ["C", 0.0, 0.8333, 0.1254], ["C", 0.0, 0.3333, 0.1254], ["Si", 0.1667, 0.6667, 0.1672], ["Si", 0.3333, 0.0, 0.1672], ["Si", 0.1667, 0.1667, 0.1672], ["Si", 0.3333, 0.5, 0.1672], ["Si", 0.5, 0.8333, 0.1672], ["Si", 0.5, 0.3333, 0.1672], ["Si", 0.6667, 0.6667, 0.1672], ["Si", 0.8333, 0.0, 0.1672], ["Si", 0.6667, 0.1667, 0.1672], ["Si", 0.8333, 0.5, 0.1672], ["Si", 0.0, 0.8333, 0.1672], ["Si", 0.0, 0.3333, 0.1672], ["C", 1.0, 0.5, 0.181], ["C", 0.1667, 0.8333, 0.181], ["C", 0.0, 0.0, 0.181], ["C", 0.1667, 0.3333, 0.181], ["C", 0.3333, 0.6667, 0.181], ["C", 0.3333, 0.1667, 0.181], ["C", 0.5, 0.5, 0.181], ["C", 0.6667, 0.8333, 0.181], ["C", 0.5, 1.0, 0.181], ["C", 0.6667, 0.3333, 0.181], ["C", 0.8333, 0.6667, 0.181], ["C", 0.8333, 0.1667, 0.181], ["Si", 1.0, 0.5, 0.2229], ["Si", 0.1667, 0.8333, 0.2229], ["Si", 0.0, 0.0, 0.2229], ["Si", 0.1667, 0.3333, 0.2229], ["Si", 0.3333, 0.6667, 0.2229], ["Si", 0.3333, 0.1667, 0.2229], ["Si", 0.5, 0.5, 0.2229], ["Si", 0.6667, 0.8333, 0.2229], ["Si", 0.5, 1.0, 0.2229], ["Si", 0.6667, 0.3333, 0.2229], ["Si", 0.8333, 0.6667, 0.2229], ["Si", 0.8333, 0.1667, 0.2229], ["C", 0.1667, 0.6667, 0.2369], ["C", 0.3333, 0.0, 0.2369], ["C", 0.1667, 0.1667, 0.2369], ["C", 0.3333, 0.5, 0.2369], ["C", 0.5, 0.8333, 0.2369], ["C", 0.5, 0.3333, 0.2369], ["C", 0.6667, 0.6667, 0.2369], ["C", 0.8333, 0.0, 0.2369], ["C", 0.6667, 0.1667, 0.2369], ["C", 0.8333, 0.5, 0.2369], ["C", 0.0, 0.8333, 0.2369], ["C", 0.0, 0.3333, 0.2369], ["H", 0.1667, 0.6667, 0.2605], ["H", 0.3333, 0.0, 0.2605], ["H", 0.1667, 0.1667, 0.2605], ["H", 0.3333, 0.5, 0.2605], ["H", 0.5, 0.8333, 0.2605], ["H", 0.5, 0.3333, 0.2605], ["H", 0.6667, 0.6667, 0.2605], ["H", 0.8333, 0.0, 0.2605], ["H", 0.6667, 0.1667, 0.2605], ["H", 0.8333, 0.5, 0.2605], ["H", 0.0, 0.8333, 0.2605], ["H", 0.0, 0.3333, 0.2605], ["O", 0.014, 0.0028, 0.9602], ["O", 0.2833, 0.4363, 0.7297], ["Y", 0.5608, 0.157, 0.8738], ["O", 0.1525, 0.9436, 0.8203], ["O", 0.029, 0.6357, 0.7499], ["O", 0.6812, 0.7057, 0.8505], ["Y", 0.3467, 0.2193, 0.8233], ["O", 0.734, 0.881, 0.901], ["Y", 0.5084, 0.8062, 0.9274], ["O", 0.1767, 0.8558, 0.643], ["O", 0.6819, 0.5, 0.7993], ["O", 0.4502, 0.6556, 0.8871], ["O", 0.0914, 0.3972, 0.8472], ["Y", 0.309, 0.0499, 0.6752], ["O", 0.9757, 0.9084, 0.8747], ["O", 0.0151, 0.3127, 0.6924], ["O", 0.3392, 0.6727, 0.6452], ["O", 0.5526, 0.2607, 0.9175], ["O", 0.5896, 0.3763, 0.8579], ["O", 0.1284, 0.182, 0.8077], ["O", 0.3218, 0.6744, 0.9613], ["O", 0.5, 0.6494, 0.6973], ["O", 0.6714, 0.3476, 0.9653], ["Y", 0.2479, 0.2096, 0.7398], ["Nb", 0.0258, 0.9754, 0.7975], ["O", 0.2919, 0.835, 0.7767], ["O", 0.0663, 0.0015, 0.7563], ["O", 0.5595, 0.0158, 0.9079], ["O", 0.4174, 0.3987, 0.9091], ["O", 0.1696, 0.6058, 0.7013], ["Y", 0.3552, 0.0089, 0.9318], ["O", 0.5796, 0.0605, 0.7739], ["O", 0.5279, 0.8233, 0.8141], ["Nb", 0.8179, 0.9183, 0.8639], ["O", 0.8366, 0.6268, 0.6989], ["O", 0.5159, 0.0076, 0.9633], ["O", 0.9091, 0.7658, 0.7859], ["O", 0.8339, 0.1589, 0.6435], ["O", 0.9953, 0.0109, 0.6422], ["Nb", 0.449, 0.935, 0.8031], ["Y", 0.2593, 0.4854, 0.677], ["O", 0.0464, 0.2037, 0.9016], ["O", 0.7632, 0.274, 0.7227], ["O", 0.1777, 0.8307, 0.9624], ["Y", 0.7234, 0.0352, 0.7375], ["O", 0.9388, 0.6231, 0.8408], ["Y", 0.2919, 0.5692, 0.8206], ["Y", 0.8061, 0.3056, 0.6724], ["Y", 0.1517, 0.828, 0.8687], ["O", 0.3904, 0.2252, 0.7786], ["Y", 0.0216, 0.4161, 0.7386], ["O", 0.6714, 0.3481, 0.6441], ["O", 0.1698, 0.3527, 0.9652], ["O", 0.9865, 0.4871, 0.6442], ["Nb", 0.9924, 0.1339, 0.6727], ["O", 0.1447, 0.14, 0.6944], ["O", 0.8, 0.6381, 0.9627], ["O", 0.1445, 0.3128, 0.6433], ["O", 0.3305, 0.181, 0.6411], ["Nb", 0.1242, 0.6496, 0.9335], ["O", 0.0052, 0.5194, 0.9645], ["O", 0.8607, 0.1135, 0.8558], ["O", 0.4934, 0.4825, 0.9647], ["O", 0.8525, 0.1707, 0.9649], ["O", 0.92, 0.1993, 0.7621], ["Y", 0.1977, 0.2303, 0.9357], ["O", 0.8546, 0.6736, 0.6409], ["Y", 0.5769, 0.2634, 0.7496], ["O", 0.1003, 0.4824, 0.7902], ["O", 0.6746, 0.8116, 0.6432], ["Y", 0.7153, 0.1961, 0.9371], ["Nb", 0.5933, 0.438, 0.9361], ["O", 0.8464, 0.9433, 0.8143], ["Y", 0.672, 0.7154, 0.7992], ["O", 0.2896, 0.7879, 0.911], ["Nb", 0.7556, 0.4638, 0.8325], ["Y", 0.9339, 0.7681, 0.7356], ["Y", 0.6699, 0.6181, 0.6684], ["Nb", 0.4922, 0.5856, 0.7389], ["O", 0.672, 0.8227, 0.9614], ["O", 0.0876, 0.4904, 0.9071], ["O", 0.2529, 0.7502, 0.8326], ["Y", 0.2704, 0.7965, 0.729], ["O", 0.4975, 0.9212, 0.7134], ["O", 0.018, 0.7208, 0.9131], ["O", 0.4603, 0.0782, 0.8294], ["O", 0.8184, 0.0149, 0.6948], ["O", 0.4909, 0.0077, 0.6453], ["Nb", 0.9921, 0.3195, 0.8828], ["Y", 0.0734, 0.6836, 0.7976], ["O", 0.6725, 0.7782, 0.7496], ["O", 0.3344, 0.166, 0.9627], ["Y", 0.9513, 0.2474, 0.8096], ["O", 0.6848, 0.5871, 0.9075], ["O", 0.3134, 0.043, 0.8847], ["Y", 0.8641, 0.8132, 0.9313], ["O", 0.4784, 0.4923, 0.6434], ["O", 0.7846, 0.315, 0.8221], ["O", 0.4399, 0.5808, 0.7802], ["O", 0.8036, 0.2863, 0.8912], ["Nb", 0.5138, 0.5363, 0.8764], ["O", 0.3935, 0.446, 0.8425], ["Y", 0.0299, 0.6807, 0.6711], ["O", 0.1389, 0.8619, 0.7056], ["O", 0.4057, 0.1654, 0.7184], ["O", 0.569, 0.4695, 0.7363], ["Y", 0.5343, 0.8566, 0.67]]}, "definitions": "The barrier for holes is the channel's valence edge less the insulator's, and that for electrons is the insulator's conduction edge less the channel's. By our own rule, the glass's valence edge passes over one filled level for every 20 anions, which in oxides usually puts it 0.2 to 0.7 eV under the highest, and with nitrogen can put it further. Its conduction edge passes over up to as many empty levels that are spread over fewer than ten atoms.", "run_times": ["r²SCAN and HSE06 on the channel's crystal (8 atoms): 8 s on 16 vCPUs (Intel Xeon).", "melt, quench and vibrations of the glass with PET-MAD, 6 runs (101 atoms): 1,978 to 2,831 s each on 4 vCPUs (AMD EPYC).", "r²SCAN relaxation of the glass in the DFT code, 6 runs (101 atoms): 98 to 548 s each on 16 vCPUs (AMD EPYC, Intel Xeon).", "levels of the glass in the DFT code, once with HSE06 and twice with dielectric-dependent PBE0, 6 runs (101 atoms): 215 to 420 s each on 16 vCPUs (AMD EPYC, Intel Xeon).", "melt and quench of the insulator on the channel with PET-MAD, 10 runs (275 atoms): 1,303 to 2,645 s each on 16 vCPUs (AMD EPYC).", "r²SCAN relaxation of the stack in the DFT code, 10 runs (371 atoms): 199 to 334 s each on 16 vCPUs (AMD EPYC, Intel Xeon)."]}